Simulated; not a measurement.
{"formula": "Ba2MgZn", "space_group": "P4/mmm", "property": "optical response and colour of a metal", "method": {"name": "r²SCAN", "program": "dft", "known_error": "In our tests on 21 metals, its reflectance near 633 nm missed the measured one by 4 percentage points in the median, but by 19 to 28 in copper, TiN and AuAl₂, and in an earlier test by 38 in VN."}, "notes": ["The spectrum is that of independent particles, without local fields or spin–orbit coupling. The free electrons' damping isn't calculated, but taken as 0.1 eV. The transitions between bands are smeared by 0.1 eV, and their lifetimes, which would smooth peaks and dips, are left out.", "A reflectance is a flat surface's at normal incidence, and the colour is that of its mirror reflection in daylight. They and ε are means over polarisations. The film is free-standing and has that mean ε, and the sunlight is AM1.5G. The sphere is far smaller than the wavelength, and a value for a range is a mean over photon energy. The dip is the lowest clear local minimum from 390 to 750 nm, and its place is only rough.", "The lowest plasmon is taken as the first energy at which ε₁ rises through zero with an ε₂ under 2, or under 5 if that zero is sharp. The strongest peak of energy loss can lie far higher."], "structure": {"cell": {"a": 4.168, "c": 8.661}, "sites": [["Ba", "2g", 0, 0, 0.2744], ["Mg", "1c", 0.5, 0.5, 0], ["Zn", "1d", 0.5, 0.5, 0.5]], "relaxed_in": "r²SCAN", "starting_structure": "a calculated one from the Alexandria database"}, "values": {"unscreened_plasma_energy_of_free_electrons_eV": 3.83, "least_unscreened_plasma_energy_over_polarisations_eV": 3.23, "polarisation_of_plasmon_and_onset": "across c", "lowest_plasmon_eV": 7.91, "interband_onset_eV": null, "reflectance_percent": {"450 nm": 53, "550 nm": 62, "633 nm": 49, "650 nm": 47}, "permittivity_at_633_nm": {"ε1": -0.72, "ε2": 14}, "dip_in_reflectance": {"wavelength_nm": 690, "reflectance_percent": 46}, "interband_ε2": {"0.5 eV": 61, "0.75 eV": 33, "1 eV": 23, "1.25 eV": 14, "1.5 eV": 8.6, "2 eV": 14, "3 eV": 5.8, "5 eV": 2.2}, "plasmonic_quality_−ε1/ε2_at_633_nm": 0.05, "colour_CIELAB": {"L*": 81, "a*": -12, "b*": 5, "C*": 13}, "sunlight_absorbed_by_an_opaque_piece_percent": 39, "daylight_through_a_10_nm_film_percent": 33, "width_of_hyperbolic_range_eV": 0.0, "absorption_of_a_small_sphere_in_water_um2_per_um3": {"400 to 700 nm": 32, "700 to 1350 nm": 9.9}, "mean_interband_ε2_from_800_to_2500_nm": 25}, "ground_state": {"method": "r²SCAN", "program": "dft", "energy_above_hull_meV_per_atom": 35, "magnetic_order": "none"}, "notes_on_the_results": {"notes": ["The free electrons' plasma energy is 3.83 eV (4.1 across c and 3.2 along c). The plasmon is given for light polarised across c, where the crystal conducts best. With the transitions between bands, the lowest plasmon lies at 7.91 eV, where that polarisation's ε₁ rises through zero and ε₂, with the free electrons' part, is 0.56. By axis, the lowest plasmons are: 7.91 eV across c and none under 8 eV along c.", "Up to 8 eV, the mean ε₂ of the transitions between bands has local peaks of 16 at 2.1 eV and 2.3 at 5.7 eV. For light polarised across c, the ε₂ of the transitions between bands is already over 1 at 0.3 eV, the lowest energy that is looked at, so no onset is given. A clear window, in which it stays under 1 just above the plasmon, is looked for only where the plasmon lies under 5 eV.", "Between 0.5 and 5 eV, a small sphere of it in water absorbs with its most prominent peak at 4.68 eV, where its cross-section for each volume is 160 μm² per μm³ and ε is −2.3 + 2.3i for the polarisation that absorbs most. The sphere's plasmon needs ε₁ near −3.5 and a small ε₂.", "From 7.91 eV to 8 eV, the highest that is looked at, ε₁ is negative for one polarisation and positive for another. But to count as hyperbolic it has to be larger in size than ε₂ in both, and no such range is 0.05 eV wide. Within that stretch it comes nearest at 7.96 eV, where ε is 0.04 + 0.56i across c and −0.04 + 0.59i along c."]}, "run_times": {"this_property": ["r²SCAN single point with independent-particle optics (4 atoms, 384 k-points, 192-point k-mesh for the optics, 74 bands, k·p interpolation between the k-points): 30 s on 4 vCPUs (AMD EPYC)."]}}